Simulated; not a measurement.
{"material": "amorphous SiO₂/largely crystalline HfO₂ with an oxide layer of 50% Gd and 50% Nb", "family": "dipole layers between amorphous silica and largely crystalline hafnia", "design": {"dopant": "Nb", "codopant": "Gd", "share": 50}, "added_cations_1e14_per_cm2": {"Gd": 3.63, "Nb": 3.63}, "method": "Learned potentials made this structure. NEP89 quenched the two films, and PET-MAD relaxed them, and then, with every mass set to 25 u, melted the middle of the stack at 5000 K, held it at 3200 K for 4.5 ps, cooled it to 1400 K in 9 ps and then to 100 K, and relaxed it. r²SCAN in VASP at 420 eV (PAW, Γ point, dipole correction) then relaxed it for up to 12 steps, towards 0.12 eV/Å. Atoms tagged 0 stayed where the potentials put them, and those tagged 2 moved as one body. A threshold shift is the vacuum step of a blank, which is the same stack with a layer of HfO₂, less this stack's. The learned potential is poor for open 4f shells, so it melted Y in place of Gd, and only the DFT relaxation tells the two apart. There Gd is trivalent, with its 4f electrons held in the core, so their levels are left out of the gap. Our DFT code has no PAW file of Eu, Gd or Yb with 4f in the core, so VASP calculated these cells. The undoped ones are our DFT code's.", "check_against_measurements": "This method missed its check: for six elements, differences between mean shifts were 0.32 V off, where 0.25 was allowed and predicting no change gives 0.44. That supports a large change's direction, and not its size. The other quantities are unchecked. Measured with Gd alone, in other stacks: about −0.35 V from a cap of unknown dose, though +0.11 V without the gate's silicon overlayer (Caraveo-Frescas et al., Applied Physics Letters, 2012). No measured shift was compared for Nb.", "limits": "There is no silicon channel, gate metal or fixed charge, and the layer was put at the interface by hand. The potentials have no explicit long-range electrostatics. PET-MAD's energies favour large dipoles more than r²SCAN's do, so it probably exaggerates differences between layers. The slab's free faces can set its gap. The melt's height is fixed by an assumed volume for each oxide, which the added thickness mostly repeats.", "note": "This is one small glass. Its step scatters from glass to glass by 0.6 to 1.2 V, depending on the layer, so only the mean of many is a prediction. A state's shares are of its weight inside VASP's PAW spheres, and another division would give other shares.", "zero_of_the_shifts": "The blank only adds HfO₂ to HfO₂, which should shift nothing, yet its vacuum step lies 0.26 ± 0.05 V from that of the stack with no layer, for an unknown cause. So the zero of these shifts is unsure by about that much, and those from the blank were mostly more negative than the measured ones. This layer's mean shift is negative from the blank and positive from the stack with no layer, so the calculation doesn't show which way it moves a threshold.", "threshold_shift_of_all_cells_V": {"mean": -0.213, "standard_error": 0.074, "cells": 127, "mean_from_the_stack_with_no_layer": 0.05}, "r2SCAN": {"vacuum_step_hafnia_less_silica_eV": -2.233, "slab_gap_eV": 2.795, "highest_filled_state_shares": {"Si": 0.0, "O": 0.95, "Hf": 0.0, "Gd": 0.03, "Nb": 0.01}, "lowest_empty_state_shares": {"Si": 0.0, "O": 0.15, "Hf": 0.07, "Gd": 0.0, "Nb": 0.78}, "threshold_shift_V": 0.367, "largest_force_left_eV_per_angstrom": 0.155, "dopants": {"Gd": {"effective_coordination_number": 5.07, "oxygen_bond_angstrom": 2.279, "share_of_its_oxygens_on_Si": 0.5, "share_of_its_oxygens_on_Hf": 0.45}, "Nb": {"effective_coordination_number": 5.43, "oxygen_bond_angstrom": 1.997, "share_of_its_oxygens_on_Si": 0.05, "share_of_its_oxygens_on_Hf": 0.75}}, "Si_O_Si_bridges": 42, "oxygens_on_one_Si": 12, "O_O_bonds": 0}, "structure_from_the_learned_potentials": {"cell_angstrom": [10.5, 10.5, 30.0], "elements": "Si O O O O Si O Si O O O O O O O O Si O O O O Si Si O Si Si Si Si O O O O O O O O O Si O O O Si Si O O O Si O Si Si Si Si O O Si O O O O O O O Si Si O O Si Si O Si O O O O O O O Hf O O O O O O Hf Hf Hf Hf Hf Hf Hf O O Hf Hf Hf Hf Hf Hf Hf Hf Hf Hf O O O O O Hf O O O Hf O O Hf O O O O O O O O O O O O O Hf O O Hf O O O O O Hf O O O O O O O O O O O Gd Gd O Gd O Nb O Nb O O Nb Gd O O O Nb O O", "tags": "000001100110010111111111100010001000000110111110011101001001010011111110221112121112121112222121111112212212211121221112221222122211222211122112111111111111111111111111", "positions_angstrom": [[9.438, 1.567, 7.56], [3.667, 6.087, 7.719], [10.252, 8.343, 5.939], [7.912, 2.169, 7.713], [0.241, 3.894, 8.841], [0.982, 7.188, 11.48], [5.792, 6.352, 14.508], [0.986, 3.529, 7.468], [6.335, 0.138, 7.474], [6.989, 5.128, 11.151], [4.632, 0.026, 11.32], [3.45, 8.221, 9.242], [4.907, 9.695, 5.582], [1.663, 2.375, 10.537], [9.073, 8.654, 8.439], [2.29, 4.144, 12.56], [1.986, 5.396, 13.577], [7.801, 3.455, 13.055], [1.151, 5.93, 10.41], [2.147, 8.256, 11.738], [0.697, 10.191, 13.997], [6.392, 6.586, 10.815], [7.599, 1.845, 13.003], [3.457, 6.176, 13.762], [10.346, 5.077, 9.89], [6.342, 1.71, 7.829], [2.511, 9.424, 8.652], [1.383, 8.343, 6.143], [4.552, 8.681, 13.883], [2.467, 2.821, 7.59], [5.47, 8.047, 7.523], [5.261, 2.635, 7.013], [6.61, 1.094, 14.045], [9.355, 0.16, 6.779], [1.267, 4.969, 6.793], [10.402, 2.577, 6.704], [9.43, 6.233, 9.179], [3.481, 10.419, 5.994], [10.253, 1.352, 8.954], [1.865, 10.376, 9.758], [5.412, 6.392, 9.557], [2.72, 5.62, 6.473], [3.151, 1.744, 15.96], [9.515, 4.417, 11.147], [5.686, 1.759, 9.362], [5.421, 7.132, 12.0], [2.524, 2.709, 11.889], [7.583, 8.795, 6.194], [6.082, 9.27, 6.659], [5.321, 1.429, 10.927], [4.813, 7.103, 13.487], [9.043, 7.685, 9.751], [2.229, 6.995, 5.709], [0.045, 0.439, 11.403], [9.071, 9.065, 6.85], [2.196, 9.582, 5.424], [1.731, 1.615, 12.927], [1.453, 8.596, 7.749], [3.56, 4.339, 5.806], [7.556, 7.665, 10.421], [3.37, 10.364, 7.634], [10.141, 7.987, 10.931], [4.518, 7.212, 8.532], [3.714, 2.834, 6.493], [9.196, 1.368, 13.328], [9.064, 2.934, 17.548], [0.189, 0.848, 12.958], [8.235, 4.756, 12.152], [4.109, 2.463, 11.575], [0.807, 1.053, 10.111], [6.83, 1.576, 11.59], [3.457, 1.497, 5.563], [0.353, 9.863, 22.55], [3.858, 2.089, 22.758], [1.526, 8.414, 16.646], [3.731, 3.094, 15.357], [5.406, 0.56, 19.84], [7.356, 0.617, 24.138], [5.63, 3.587, 21.047], [7.352, 9.862, 22.551], [5.541, 5.872, 19.878], [8.733, 4.918, 15.978], [2.121, 3.459, 20.885], [5.604, 7.023, 24.569], [7.292, 4.687, 20.457], [3.856, 0.615, 24.137], [5.622, 1.799, 18.208], [7.275, 9.898, 20.428], [1.99, 7.407, 18.4], [2.104, 8.454, 23.034], [9.105, 3.207, 23.054], [9.103, 4.581, 24.523], [2.106, 1.767, 24.574], [9.181, 7.316, 19.168], [5.605, 8.453, 23.034], [0.422, 10.06, 20.433], [2.214, 2.178, 18.773], [5.603, 10.212, 15.031], [5.312, 7.25, 18.243], [3.932, 4.61, 20.438], [3.855, 9.762, 20.46], [7.354, 5.873, 24.148], [3.854, 5.874, 24.148], [5.612, 8.754, 20.983], [9.104, 7.022, 24.569], [5.603, 9.828, 24.501], [7.986, 5.545, 18.72], [2.102, 4.581, 24.523], [5.606, 3.205, 23.055], [3.723, 8.453, 18.936], [6.226, 5.867, 16.984], [3.979, 3.27, 18.934], [0.354, 5.873, 24.147], [1.579, 4.964, 15.071], [3.853, 4.613, 22.569], [0.356, 0.617, 24.137], [9.026, 8.666, 20.832], [5.727, 8.652, 16.885], [3.738, 1.289, 17.48], [0.354, 4.615, 22.567], [5.604, 4.582, 24.522], [7.355, 4.615, 22.568], [2.043, 8.79, 20.973], [0.355, 2.092, 22.758], [9.108, 9.826, 24.502], [2.103, 7.023, 24.567], [9.396, 10.219, 16.536], [3.855, 7.337, 22.752], [0.354, 7.336, 22.75], [9.105, 8.452, 23.034], [9.331, 5.947, 20.673], [1.643, 2.115, 16.606], [2.107, 3.206, 23.054], [9.106, 1.765, 24.576], [7.354, 7.336, 22.751], [7.357, 2.091, 22.759], [0.916, 3.732, 18.663], [6.02, 3.33, 16.731], [0.598, 4.912, 20.295], [5.608, 1.766, 24.576], [2.106, 9.828, 24.502], [0.306, 6.16, 18.43], [3.582, 6.354, 17.477], [3.85, 9.862, 22.549], [7.734, 0.533, 18.644], [2.355, 0.63, 20.071], [8.47, 5.99, 13.115], [0.215, 1.194, 19.015], [0.319, 8.666, 19.01], [7.364, 9.117, 15.163], [3.087, 9.891, 12.636], [7.957, 6.814, 14.982], [9.93, 7.834, 14.759], [0.3, 4.08, 16.587], [6.232, 0.578, 16.715], [7.629, 9.41, 17.084], [2.335, 5.986, 20.07], [9.012, 1.961, 19.276], [0.899, 6.367, 12.903], [3.605, 0.477, 14.989], [0.161, 9.175, 15.607], [4.442, 5.027, 15.826], [7.09, 3.135, 19.047], [9.006, 0.666, 20.767], [9.111, 3.357, 20.671], [7.51, 4.336, 17.282], [7.231, 8.449, 18.949], [8.658, 7.784, 17.111]]}, "structure_after_r2SCAN": {"cell_angstrom": [10.5, 10.5, 30.0], "elements": "Si O O O O Si O Si O O O O O O O O Si O O O O Si Si O Si Si Si Si O O O O O O O O O Si O O O Si Si O O O Si O Si Si Si Si O O Si O O O O O O O Si Si O O Si Si O Si O O O O O O O Hf O O O O O O Hf Hf Hf Hf Hf Hf Hf O O Hf Hf Hf Hf Hf Hf Hf Hf Hf Hf O O O O O Hf O O O Hf O O Hf O O O O O O O O O O O O O Hf O O Hf O O O O O Hf O O O O O O O O O O O Gd Gd O Gd O Nb O Nb O O Nb Gd O O O Nb O O", "tags": "000001100110010111111111100010001000000110111110011101001001010011111110221112121112121112222121111112212212211121221112221222122211222211122112111111111111111111111111", "positions_angstrom": [[9.438, 1.567, 7.56], [3.667, 6.087, 7.719], [10.252, 8.343, 5.939], [7.912, 2.169, 7.713], [0.241, 3.894, 8.841], [1.07, 7.213, 11.443], [6.04, 6.476, 14.333], [0.986, 3.529, 7.468], [6.335, 0.138, 7.474], [7.056, 5.155, 11.108], [4.797, -0.024, 11.274], [3.45, 8.221, 9.242], [4.907, 9.695, 5.582], [1.746, 2.385, 10.497], [9.073, 8.654, 8.439], [2.51, 4.189, 12.448], [2.256, 5.439, 13.457], [7.863, 3.518, 13.035], [1.197, 5.965, 10.347], [2.211, 8.304, 11.728], [0.844, 10.271, 14.026], [6.47, 6.607, 10.722], [7.707, 1.897, 12.987], [3.691, 6.258, 13.598], [10.386, 5.098, 9.868], [6.342, 1.71, 7.829], [2.511, 9.424, 8.652], [1.383, 8.343, 6.143], [4.754, 8.766, 13.811], [2.467, 2.821, 7.59], [5.47, 8.047, 7.523], [5.261, 2.635, 7.013], [6.711, 1.149, 14.021], [9.355, 0.16, 6.779], [1.267, 4.969, 6.793], [10.402, 2.577, 6.704], [9.43, 6.233, 9.179], [3.481, 10.419, 5.994], [10.253, 1.352, 8.954], [1.877, 10.384, 9.753], [5.465, 6.377, 9.497], [2.72, 5.62, 6.473], [3.544, 1.822, 15.924], [9.593, 4.404, 11.128], [5.738, 1.777, 9.363], [5.523, 7.252, 11.86], [2.631, 2.722, 11.832], [7.583, 8.795, 6.194], [6.082, 9.27, 6.659], [5.439, 1.408, 10.92], [5.006, 7.21, 13.356], [9.101, 7.702, 9.744], [2.229, 6.995, 5.709], [0.129, 0.493, 11.43], [9.071, 9.065, 6.85], [2.196, 9.582, 5.424], [1.811, 1.714, 12.923], [1.453, 8.596, 7.749], [3.56, 4.339, 5.806], [7.619, 7.704, 10.397], [3.37, 10.364, 7.634], [10.208, 7.997, 10.92], [4.518, 7.212, 8.532], [3.714, 2.834, 6.493], [9.301, 1.45, 13.331], [9.45, 2.98, 17.252], [0.292, 0.902, 12.985], [8.311, 4.785, 12.096], [4.204, 2.395, 11.571], [0.839, 1.081, 10.098], [6.949, 1.605, 11.569], [3.457, 1.497, 5.563], [0.892, 10.054, 22.323], [4.396, 2.28, 22.531], [1.943, 8.273, 16.404], [4.186, 3.072, 15.194], [5.944, 0.704, 19.67], [7.895, 0.808, 23.912], [6.139, 3.764, 20.833], [7.891, 10.054, 22.324], [6.048, 6.025, 19.66], [9.19, 5.085, 15.799], [2.655, 3.6, 20.664], [6.143, 7.214, 24.342], [7.785, 4.864, 20.248], [4.394, 0.806, 23.91], [6.077, 1.988, 18.08], [7.816, 10.11, 20.19], [2.523, 7.443, 18.18], [2.643, 8.645, 22.807], [9.644, 3.398, 22.827], [9.642, 4.772, 24.296], [2.645, 1.958, 24.347], [9.708, 7.489, 18.916], [6.144, 8.644, 22.807], [0.963, 10.122, 20.221], [2.682, 2.308, 18.737], [5.829, 10.181, 14.992], [5.808, 7.386, 17.994], [4.451, 4.798, 20.224], [4.404, 9.878, 20.238], [7.893, 6.064, 23.922], [4.393, 6.065, 23.921], [6.172, 8.916, 20.754], [9.643, 7.213, 24.342], [6.142, 10.019, 24.274], [8.506, 5.727, 18.523], [2.641, 4.772, 24.296], [6.144, 3.396, 22.828], [4.212, 8.541, 18.734], [6.723, 6.017, 16.742], [4.451, 3.449, 18.744], [0.893, 6.064, 23.92], [2.031, 5.013, 14.994], [4.391, 4.804, 22.342], [0.894, 0.808, 23.91], [9.578, 8.887, 20.569], [6.076, 8.738, 16.619], [4.179, 1.394, 17.446], [0.892, 4.806, 22.34], [6.143, 4.773, 24.296], [7.894, 4.806, 22.341], [2.596, 8.931, 20.778], [0.894, 2.283, 22.532], [9.646, 10.017, 24.275], [2.642, 7.214, 24.34], [9.801, 10.503, 16.353], [4.394, 7.528, 22.525], [0.892, 7.527, 22.524], [9.644, 8.643, 22.807], [9.872, 6.195, 20.473], [2.123, 2.359, 16.634], [2.645, 3.397, 22.827], [9.644, 1.956, 24.349], [7.893, 7.527, 22.524], [7.895, 2.282, 22.533], [1.007, 3.596, 18.731], [6.429, 3.441, 16.582], [1.028, 5.058, 20.153], [6.146, 1.957, 24.349], [2.644, 10.019, 24.275], [0.824, 6.154, 18.205], [4.097, 6.402, 17.333], [4.389, 10.053, 22.322], [8.284, 0.754, 18.466], [2.913, 0.762, 19.956], [8.613, 6.057, 12.989], [0.793, 1.115, 18.79], [0.912, 8.683, 18.833], [7.764, 9.343, 14.991], [3.196, 9.966, 12.602], [8.211, 6.962, 14.84], [10.254, 7.839, 14.413], [0.709, 4.295, 16.534], [6.599, 0.662, 16.645], [8.124, 9.786, 16.883], [2.805, 6.081, 19.864], [9.72, 2.206, 19.078], [1.084, 6.329, 12.834], [3.852, 0.473, 15.027], [0.405, 9.019, 15.565], [4.808, 5.063, 15.621], [7.603, 3.319, 18.882], [9.52, 0.909, 20.562], [9.616, 3.605, 20.546], [7.958, 4.453, 17.096], [7.786, 8.642, 18.668], [9.404, 8.076, 16.859]]}, "run_times": ["melt and quench of 2 cells with the learned potential PET-MAD, 64 runs (168 atoms): 2,176 to 6,065 s each on 4 vCPUs (AMD EPYC, Intel Xeon).", "r²SCAN relaxation in VASP, 128 runs (168 atoms): 936 to 8,833 s each on 16 vCPUs (AMD EPYC, Intel Xeon).", "HSE06 single point in VASP, 4 runs (168 atoms): 1,689 to 2,091 s each on 16 vCPUs (AMD EPYC)."]}